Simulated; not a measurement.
{"formula": "Bi2Pd2O7", "space_group": "Fd-3m", "property": "electric field gradients and quadrupole couplings", "method": {"name": "r²SCAN", "program": "dft", "known_error": "In our tests on 74 crystals, 83 quadrupole couplings of various elements lay typically 10% from the measured ones, and within 25% four times in five, though small ones can be far off."}, "notes": ["The gradients are for atoms at rest. Vzz is the tensor's principal value of largest size. A coupling is the size of eQVzz/h, for the isotope's tabulated quadrupole moment Q (Stone, IAEA, INDC(NDS)-0833, 2021, and for Bi arXiv:2503.19488). A site's number counts its element's sites in the structure's order. The gradients are calculated with harder PAW data than usual, which can change the gradients at elements other than Bi by about a tenth.", "Spin–orbit coupling is left out, which can move the gradients at and beside Bi. In our tests it moved some heavy elements' by next to nothing, and Bi's in Bi₂Se₃ by over half."], "caution": "Some of these results are doubtful; see the notes after them.", "values": {"sites": {"Bi": {"Vzz_1e21_V_per_m2": -19.0, "asymmetry": 0.0, "Vzz_axis": "along ⟨111⟩ (towards a neighbouring O)", "isotope": "209Bi", "quadrupole_coupling_size_MHz": 193, "highest_NQR_line_MHz": 32.2}, "Pd": {"Vzz_1e21_V_per_m2": null}, "O1": {"Vzz_1e21_V_per_m2": 0.0}, "O2": {"Vzz_1e21_V_per_m2": -11.1, "asymmetry": 0.95, "isotope": "17O", "quadrupole_coupling_size_MHz": 6.9, "highest_NQR_line_MHz": 1.84}}}, "structure": {"origin_choice": 2, "cell": {"a": 10.387}, "sites": [["Bi", "16c", 0, 0, 0], ["Pd", "16d", 0.5, 0.5, 0.5], ["O", "8a", 0.125, 0.125, 0.125], ["O", "48f", 0.4192, 0.125, 0.125]], "relaxed_in": "r²SCAN", "starting_structure": "a calculated one from the Alexandria database"}, "ground_state": {"method": "r²SCAN", "program": "dft", "energy_above_hull_meV_per_atom": 27, "magnetic_order": "none"}, "notes_on_the_results": {"notes": ["In 10²¹ V/m², Vzz comes out as +4.82 (asymmetry 0.00) at Pd. That isn't given as a value, since it's what is left of large parts that cancel, on which our codes have disagreed.", "Among the atoms of Bi, Vzz lies along 4 different directions.", "By Löwdin's projections, Bi's p orbital along the axis of Vzz holds 0.52 electrons, and the two across it 0.53 each on average. These counts move charge from anions to cations, so they compare only between sites with like neighbours, and to about 0.03 electron. In our tests an imbalance of under 0.2 electron followed the gradient poorly.", "Where the asymmetry is near 1, Vzz's sign and axis say little.", "The remaining notes are on the crystal's structure and ground state.", "In our tests on compounds of Rh, Ir, Pd, Pt or Au with oxygen or a halogen, so narrow a gap in r²SCAN was typically 45 to 65% narrower than HSE06's, which may itself be too wide."]}, "run_times": {"this_property": ["r²SCAN single point with electric field gradients (22 atoms, 5×5×5 k-mesh, 800 eV cutoff): 16 s on 4 vCPUs (AMD EPYC).", "r²SCAN single point (22 atoms, 5×5×5 k-mesh): 10 s on 4 vCPUs (AMD EPYC).", "Together these used 1.7 vCPU-minutes."]}}